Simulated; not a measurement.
{"formula": "AgF3", "space_group": "Pnma", "property": "altermagnetism and spin splitting", "method": {"name": "r²SCAN", "program": "dft", "known_error": "Its classing of a given order agreed with a second analysis for all 137 antiferromagnets in our tests, and r²SCAN overstated the largest splitting by 40% in the one metal that we set against photoemission (Yang et al., arXiv:2405.12575)."}, "notes": ["In the calculated order, spins are opposed in all of the Ag–Ag pairs at 3.96 Å and in none at 5.51 Å. The real crystal's pattern can be another.", "The remaining notes are on the crystal's structure and ground state.", "r²SCAN can choose the wrong magnetic order, or give one to a crystal that really has none."], "caution": "The crystal's structure or ground state is in some doubt; see the notes after the results.", "values": {"is_altermagnet": true, "largest_spin_moment_within_a_sphere_μB": 0.59, "wave_type": "d", "mean_splitting_in_the_top_1_eV_of_filled_states_eV": 0.003, "mean_splitting_in_the_bottom_1_eV_of_empty_states_eV": 0.003, "largest_splitting_in_those_filled_states_eV": 0.019, "is_clearly_below_other_sorts_of_order": true, "best_other_order_less_best_altermagnet_meV_per_magnetic_atom": 36}, "structure": {"cell": {"a": 5.692, "b": 7.921, "c": 5.509}, "sites": [["Ag", "4a", 0, 0, 0], ["F", "4c", 0.0149, 0.25, 0.0894], ["F", "8d", 0.2076, 0.0446, 0.7047]], "relaxed_in": "r²SCAN", "starting_structure": "a calculated one from the Alexandria database"}, "ground_state": {"method": "r²SCAN", "program": "dft", "energy_above_hull_meV_per_atom": 0, "magnetic_order": "antiferromagnetic"}, "notes_on_the_results": {"notes": ["It is an altermagnet, of d-wave type. No translation or inversion takes one spin's atoms to the other's, but a twofold screw rotation does. So the two spins' bands are split, with a sign that changes across two surfaces through Γ. Of the orders that were searched, the best that isn't an altermagnet lies 36 meV per Ag higher. An order that alternates from cell to cell is no altermagnet. For each of the 7 distinct ways to double the cell, the one that is most like this order was also run, with no atom moved from this order's own relaxed structure. The lowest of those, which alternates across the (010) planes, lies 48 meV per Ag higher. The energy that is given for the best other order counts the lowest of the doubled cells too.", "The splittings leave out spin–orbit coupling, and are between each band and the same band of the other spin at its k-point. A mean splitting is over a mesh of 1,009 k-points that is skewed to keep off the planes where symmetry allows no splitting. The largest splitting found in the top 1 eV of the filled states is 0.019 eV, between −0.46 and −0.44 eV from the valence top, at a point near k = (0, 0.2, 0.37). Bands are paired in order of energy, which understates a splitting where they cross. Here k is in the reciprocal axes of the conventional cell.", "The remaining notes are on the crystal's structure and ground state.", "Without a U, the gap in r²SCAN of a compound with moments on an open d shell can be several times too narrow."]}, "run_times": {"this_property": ["r²SCAN single point with band energies, 2 runs (16 atoms, 150 k-points, bands at 252 k-points, spin-polarised): 31 to 33 s each on 16 vCPUs (AMD EPYC).", "r²SCAN single point, 15 runs (spin-polarised): from 13 s (16 atoms, 128 k-points) to 38 s (32 atoms, 4×4×4 k-mesh) on 16 vCPUs (AMD EPYC), summing to 7.1 min.", "Together these used 2.2 vCPU-hours."]}}